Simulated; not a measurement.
{"formula": "ZrNi5", "space_group": "F-43m", "property": "sound speeds, the Debye temperature, and rough estimates of the thermal conductivity", "method": {"name": "Christoffel's equation for sound, starting from the crystal as relaxed in optB86b-vdW", "program": "VASP 6.6.1", "run_in": "optB86b-vdW", "by_quantity": ["Debye temperature, longitudinal speed of sound, transverse speed of sound: optB86b-vdW, from the elastic constants"], "in_general": "The elastic constants, from strained cells in the ground state's own method, give the speeds and the Debye temperature. Cahill's model gives the conductivity of a glass, and Slack's formula a rough one for the crystal, with no scattering calculated and the anharmonicity guessed from Poisson's ratio. In our test on 51 measured crystals, with r²SCAN's elastic constants, Slack's was typically off by a factor of 2.6, either way. The ground state's own program gives the stresses. Our own scripts fit the elastic constants to them, and apply the published formulas."}, "values": {"longitudinal_sound_speed_of_a_polycrystal_in_km/s": 6.07, "shear_sound_speed_of_a_polycrystal_in_km/s": 3.25, "Debye_mean_of_the_sound_speeds_in_km/s": 3.62, "highest_sound_speed_in_any_direction_in_km/s": 6.15, "lowest_sound_speed_in_any_direction_in_km/s": 3.07, "acoustic_impedance_of_a_polycrystal_in_MRayl": 52.7, "Debye_temperature_from_the_elastic_constants_in_K": 468, "least_lattice_thermal_conductivity_at_300_K_by_Cahill's_model_in_W/(m_K)": 1.12, "lattice_thermal_conductivity_at_300_K_by_Slack's_formula_in_W/(m_K)": null}, "structure": {"cell": {"a": 6.652}, "sites": [["Zr", "4a", 0, 0, 0], ["Ni", "4c", 0.25, 0.25, 0.25], ["Ni", "16e", 0.624, 0.624, 0.624]], "relaxed_in": "optB86b-vdW", "starting_structure": "a calculated one from the Materials Project"}, "notes_on_the_results": {"notes": ["Sound, from the elastic constants by VASP's optB86b-vdW: in a polycrystal 6.07 km/s lengthwise and 3.25 in shear, from a bulk modulus of 198 GPa, a shear modulus of 91.4 GPa and a density of 8.68 g/cm³. Its acoustic impedance is 52.7 MRayl.", "The three waves' speeds in km/s are 5.95, 3.36 and 3.36 along a. Over all directions they range from 3.07 to 6.15.", "Debye temperature: 468 K, from a mean speed of 3.62 km/s, which is over the single crystal's directions and weights the slowest waves most.", "Cahill's model gives 1.12 W/(m K) at 300 K for the conductivity that its lattice would have as a glass, which is roughly the least that it could have.", "In optB86b-vdW it is a metal, whose electrons carry and scatter heat, so Slack's estimate is left out."]}, "run_times": {"this_calculation": ["The learned potential PET-OMat, finite-difference Hessian to precondition DFT's relaxation, 2 runs (6 atoms): 12 s each on 4 vCPUs (Intel Xeon).", "VASP, optB86b-vdW relaxation in a fixed cell for the elastic constants, 2 runs (6 atoms, 15×15×15 k-mesh, 3 steps): 21 to 22 min each on 16 vCPUs (AMD EPYC).", "Together these used 11 vCPU-hours."]}}